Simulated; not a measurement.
{"step": "Rh(Me-amd)(CO)2* + H* → Rh(CO)2* + HMe-amd*", "covered_by": "H*, 16 in the cell, or 10.2 a nm²", "abbreviations": {"HMe-amd": "N,N'-dimethylacetamidine, C4H10N2", "Me-amd": "N,N'-dimethylacetamidinate, C4H9N2"}, "face": "Rh(111)", "about": "Part of a network of reactions for the thermal atomic layer deposition of Rh on itself. The slab was cut from the crystal at rev-vdW-DF2's lattice (a = 3.811 Å), and is 6.6 Å thick, with its lowest 50% of atoms held. In rev-vdW-DF2's tests of this slab with Cl, CO and an adatom, a finer k-mesh than the energies' moved an energy of adsorption by up to 0.01 eV (0.6%), a wider cell (where the site was the same) by 0.04 eV (2.1%), and more held layers by 0.06 eV (3.0%), where the percentages are of those energies' mean size. The clean slab has no moment in rev-vdW-DF2, but r²SCAN+rVV10 has a magnetic state that is 3 meV an atom lower, which isn't used.", "method": "Plane-wave PAW DFT in our DFT code. rev-vdW-DF2 made the structures and vibrations, from starts that learned potentials proposed, and r²SCAN+rVV10, optB88-vdW and RPBE are single points on those structures. optB88-vdW is close kin to rev-vdW-DF2, so their agreement shows little. RPBE has no dispersion, so it binds large fragments too weakly, to the slab and to each other. A star marks what is adsorbed. Energies are electronic, with no zero-point energy unless they say so. PET-MAD ran with D3 dispersion. The slab is Rh100, with its lowest 50 atoms held, in a cell of 1.57 nm² by 25 Å, with a dipole correction. Its k-mesh is 2×2 shifted for structures and 3×3 for energies, which are extrapolated from a Gaussian smearing of 0.2 eV. Each energy had a search for lower electronic states. rev-vdW-DF2's also tested for a magnet, and the other methods have spin only where it found one. In a bond or a structure the slab's atoms are marked (s) and the layer's (l), and z is from the slab's highest atom under the layer alone. Atoms count as bonded within 1.22 times the sum of their covalent radii plus 0.1 Å, and hollows of different stacking aren't told apart. Wavenumbers are with the slab held still, so by the reduced mass the stretch of a bond to one of its atoms is too low, by up to about half where that atom is much the lighter. The layer is held still too, so the stretch of a heavy atom's bond to one of its light atoms can be several times too low. The layer's copies are spectators, and whatever the equation names is added to them. Every structure has that same count, which stay whole on the slab but are arranged anew, and its energy is taken against the layer alone, as its own search arranged it, which needn't be the lowest way. What is added can squeeze the spectators into the rest of a small cell, which can cost more than on a wide face at this coverage. Only a metal atom that is added, bare or in a complex, may bond to spectators, and not if one of its ligands is their like. Any other bond to one counts as another species, and so as another step. Whether such a layer would form, or last at a process's temperature, isn't tested here. Each reactant and product is at its lowest found, in a cell of its own with the whole layer. But Rh(Me-amd)(CO)2* was sought by landing the free molecule, so a lower form may lie behind a barrier. A path may pass through such a form, and the values still count from the given one.", "the_layer_alone_in_rev-vdW-DF2": {"copies_by_their_bonds": {"H to 3 Rh": 16}}, "search": "The learned potential PET-MAD began 64 scans, tried tops in 96 further arrangements of the spectators, and refined the lowest. Another search began from a low pose of Rh(Me-amd)(CO)2* that DFT had relaxed. DFT tried only the lowest few paths, and a lower one may exist. Moves between sites, of the spectators too, are taken to be faster than the step.", "known_errors": ["Against 15 barriers of small molecules on Ru, Rh, Ir and NiAl, derived from measurements (three are those of functionals that match molecular beams, one of them RPBE), the mean absolute error was 0.41 eV (46% of the mean size) in rev-vdW-DF2, 0.50 (55%) in r²SCAN+rVV10, 0.35 (39%) in optB88-vdW and 0.16 (18%) in RPBE. On average rev-vdW-DF2 put the 7 from the gas 0.56 eV (77%) too low, the 5 splittings on the surface 0.29 eV (31%) too low and the 3 recombinations 0.28 eV (22%) too high. In rev-vdW-DF2, 29 differences between them of over 0.2 eV (0.87 on average) were 58% off, and 86% had the right sign. So rev-vdW-DF2 missed our pass mark (0.2 eV and 25%, with differences under 50% off and 85% right in sign). RPBE met it. Trends between faces are barely tested. No measured case had a halogen, a precursor or a large ligand, or was on Mo or a silicide.", "In all 26 whole reactions that were checked against tabulated enthalpies (of metal halides, carbonyls and RuO₄), all four methods put the way from the gaseous precursor to the film too far uphill, by a mean 1.6 to 1.9 eV a molecule (47% to 57% of the mean size). Their spread doesn't show this error, and how it's shared among the steps is unknown.", "That check is of clean faces. Among spectators only two values were checked, water's binding among O on Ru and CO's barrier to burning among O on Rh (with 0.44 of a layer, against the measured 0.5), and the mean absolute error was 0.18 eV (20% of the mean size) in rev-vdW-DF2, 0.33 (37%) in r²SCAN+rVV10, 0.18 (21%) in optB88-vdW and 0.27 (30%) in RPBE. These are too few for a pass.", "A lower arrangement may exist. A fragment that is no step's reactant has seldom had such a start.", "Of 161 random states and tops on covered faces, a search twice as long from another seed found one lower by over 0.1 eV for 29 (18%), by 1.12 eV at most, and only a higher one for 25. It found one for 1 of the 2 that had none.", "In 14 random cases with no spin in the narrower cells, VASP's r²SCAN+rVV10 gave the saddles' heights over their two ends within 0.008 eV of this program's on average (1.0% of their mean size), and 0.04 eV at worst."], "outcome": "The top is a saddle that was converged on DFT's forces, with a negative curvature along its mode. DFT relaxations from its two sides gave the structures before and after it. Those could stop at 0.05 eV/Å, so either may be a shelf and no true minimum. It's the highest point of a path of several stages, not all of which DFT followed.", "top_above_the_reactants_eV": {"covered": {"rev-vdW-DF2": 1.05, "r²SCAN+rVV10": 1.26, "optB88-vdW": 0.94, "RPBE": 0.76, "range": "0.50 eV, 50% of their mean size (0.32 eV without RPBE)"}, "clean": {"rev-vdW-DF2": 0.87, "r²SCAN+rVV10": 0.99, "optB88-vdW": 0.83, "RPBE": 0.7}}, "rise_of_the_top_from_the_clean_face_eV": {"rev-vdW-DF2": 0.52, "r²SCAN+rVV10": 0.58, "optB88-vdW": 0.45, "RPBE": 0.47, "range": "0.13 eV, 26% of their mean size (0.13 eV without RPBE)", "signs": "agree"}, "rates": {"about": "By transition-state theory, at kT/h over the highest in free energy of the top and the two sides, with no tunnelling, diffusion or count of equivalent paths. Where two fragments meet, a constant is per site, and is to be multiplied by both coverages. The adsorbate's atoms vibrate harmonically on a rigid slab, with imaginary modes and those under 50 cm⁻¹ raised to that, which understates the entropy of what is loosely bound. They leave out the layer's own vibrations and the entropy of its arrangements. The products apart have no energy here, so no rise to them is counted.", "°C": [200, 300, 400], "forward": {"rev-vdW-DF2_zero_point_change_to_the_top_eV": -0.01, "rev-vdW-DF2_prefactor_over_the_top_at_300_°C_per_s": "4.3e+13", "log10_rate_constant_per_s": {"rev-vdW-DF2": [2.5, 4.5, 5.9], "r²SCAN+rVV10": [0.3, 2.7, 4.3], "optB88-vdW": [3.6, 5.4, 6.7], "RPBE": [5.5, 7.0, 8.1], "range": [5.2, 4.3, 3.8], "range_without_RPBE": [3.3, 2.7, 2.4]}}}, "in_rev-vdW-DF2": {"apart": {"Rh(Me-amd)(CO)2*": "Rh to 3 Rh; N to 1 Rh; C to 3 Rh; C to 1 Rh", "H*": "H to 3 Rh"}, "along_the_path": {"before": {"eV_against_the_top_on_the_structures_mesh": -0.23, "parting_Rh1–N6_Å": 2.25, "forming_N6–H21_Å": 2.65, "bonded": "Rh to 3 Rh; N to 1 Rh (×2); C to 1 Rh; H to 1 Rh"}, "top": {"eV_against_the_top_on_the_structures_mesh": 0.0, "parting_Rh1–N6_Å": 3.54, "forming_N6–H21_Å": 1.63, "bonded": "Rh to 3 Rh; N to 1 Rh (×2); C to 1 Rh; H to 1 Rh"}, "after": {"eV_against_the_top_on_the_structures_mesh": -0.52, "parting_Rh1–N6_Å": 3.79, "forming_N6–H21_Å": 1.05, "bonded": "Rh to 3 Rh; N to 1 Rh (×2); C to 1 Rh"}}, "at_the_top": {"bonds_to_the_slab_Å": {"Rh1–Rh(s)": [2.56, 2.6, 2.77], "N6–Rh(s)": [2.11], "N12–Rh(s)": [2.06], "C19–Rh(s)": [2.0], "H21–Rh(s)": [1.63]}, "own_bonds_Å": {"C2–N6": 1.46, "N6–C7": 1.36, "C7–C8": 1.51, "C7–N12": 1.33, "N12–C13": 1.46, "Rh1–C17": 1.86, "C17–O18": 1.16, "Rh1–C19": 1.96, "C19–O20": 1.19}, "bader_charge_e": -0.23, "bader_charges_e": {"Rh1": 0.27, "C2": 0.31, "N6": -1.02, "C7": 1.0, "C8": 0.01, "N12": -1.06, "C13": 0.33, "C17": 0.93, "O18": -1.11, "C19": 0.83, "O20": -1.1}, "work_function_eV": {"the_layer_alone": 5.46, "with_it": 4.83}, "wavenumbers_cm-1": "400i 34 43 62 67 74 91 105 122 146 156 185 193 197 221 223 241 252 305 349 368 389 401 429 439 470 477 508 540 611 732 805 949 997 1022 1068 1080 1095 1121 1130 1301 1348 1369 1384 1403 1413 1420 1431 1436 1447 1457 1529 1762 1967 2901 2908 2943 2968 2969 2996 3005 3023 3058", "to_the_nearest_spectators_Å": ["H21–H(l) 1.89", "H15–H(l) 2.29", "H21–H(l) 2.37"], "structure_Å": "Rh1 0.00 0.00 2.07; C2 2.80 3.08 2.92; H3 3.43 3.09 3.81; H4 3.08 3.95 2.30; H5 1.74 3.21 3.21; N6 3.01 1.87 2.12; C7 3.20 0.69 2.77; C8 2.85 0.59 4.23; H9 3.72 0.80 4.87; H10 2.06 1.31 4.49; H11 2.49 -0.41 4.48; N12 3.76 -0.33 2.13; C13 4.12 -1.51 2.90; H14 4.49 -1.23 3.90; H15 4.94 -2.03 2.39; H16 3.28 -2.21 3.00; C17 -1.02 -0.56 3.53; O18 -1.73 -0.91 4.37; C19 -0.33 1.94 2.09; O20 -0.58 2.74 2.93; H21 4.45 1.96 1.37; Rh(s) -1.37 -0.35 -0.06; Rh(s) -0.03 1.97 0.11; Rh(s) 1.34 -0.37 -0.13; Rh(s) 2.66 1.98 0.04; Rh(s) 3.99 -0.37 0.07; Rh(s) 5.34 1.97 0.01; H(l) 5.39 3.53 0.92; H(l) 3.99 -3.49 0.89; H(l) 6.66 1.20 0.98"}}, "notes": ["Some of the clean face's values are from a cell of another width."], "notes_on_the_results": {"doubts": ["Rh(Me-amd)(CO)2* has a ligand that touches its Rh only by another atom than the usual C, which is 2.59 Å away.", "Rh(Me-amd)(CO)2* on the clean face has a ligand that touches its Rh only by another atom than the usual C, which is 2.60 Å away."]}, "run_times": ["a search for a fragment's layers with the learned potential PET-MAD (137 atoms): 1,607 s on 16 vCPUs (AMD EPYC).", "anneals by molecular dynamics, and relaxations with a learned potential, and not DFT (116 atoms): 69 s on one shared H100.", "relaxations with a learned potential, and not DFT (116 atoms): 1 s on one shared H100.", "rev-vdW-DF2 relaxation of a slab in our DFT code, 4 runs (116 atoms): 57 to 90 s each on 16 vCPUs (AMD EPYC).", "rev-vdW-DF2 single point on a slab in our DFT code, with a search for lower electronic states, 4 runs (116 to 137 atoms): 55 to 919 s each on 16 vCPUs (AMD EPYC).", "a search for a fragment's poses with the learned potential PET-MAD (120 atoms): 2,304 s on 16 vCPUs (AMD EPYC).", "a search for a step's saddles with the learned potential PET-MAD, 4 runs (121 to 137 atoms): 5,925 to 8,276 s each on 16 vCPUs (AMD EPYC, Intel Xeon).", "a search for a fragment's poses among spectators with the learned potential PET-MAD (136 atoms): 1,245 s on 16 vCPUs (AMD EPYC).", "rev-vdW-DF2 search for a saddle and its ends in our DFT code, with the learned potential PET-MAD choosing the steps, 3 runs (137 atoms): 1,731 to 10,584 s each on 16 vCPUs (AMD EPYC, Intel Xeon).", "r²SCAN+rVV10 single point on a slab in our DFT code, with a search for lower electronic states, 2 runs (116 to 137 atoms): 367 to 418 s each on 16 vCPUs (AMD EPYC).", "optB88-vdW single point on a slab in our DFT code, with a search for lower electronic states, 2 runs (116 to 137 atoms): 78 to 139 s each on 16 vCPUs (AMD EPYC).", "RPBE single point on a slab in our DFT code, with a search for lower electronic states, 2 runs (116 to 137 atoms): 70 to 166 s each on 16 vCPUs (AMD EPYC).", "rev-vdW-DF2 force constants of an adsorbate by finite differences in our DFT code, 4 runs (137 atoms): 1,344 to 2,252 s each on 16 vCPUs (AMD EPYC, Intel Xeon)."]}